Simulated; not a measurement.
{"step": "BN* → B* + N*", "face": "NiAl(110)", "about": "Part of a survey of atoms and small clusters of C, B, Si and P, some with N or O, which a precursor or co-reactant might leave in the thermal atomic layer deposition of NiAl on itself. The slab was cut from the crystal at rev-vdW-DF2's lattice (a = 2.881 Å), and is 6.2 Å thick, with its lowest 50% of atoms held and Al and Ni outermost. In rev-vdW-DF2 it had the lowest surface energy of 8 endings of 5 low-index faces that aren't polar, each in its smallest cell, at chemical potentials midway between those of the film's equilibria with its two neighbouring solids. In rev-vdW-DF2's tests of this slab with Cl, CO and an adatom, a finer k-mesh than the energies' moved an energy of adsorption by up to 0.02 eV (1.2%), a wider cell (where the site was the same) by 0.01 eV (1.1%), and more held layers by 0.04 eV (2.9%), where the percentages are of those energies' mean size.", "method": "Plane-wave PAW DFT in our DFT code. rev-vdW-DF2 made the structures and vibrations, from starts that learned potentials proposed, and r²SCAN+rVV10, optB88-vdW and RPBE are single points on those structures. optB88-vdW is close kin to rev-vdW-DF2, so their agreement shows little, and RPBE has no dispersion, so it binds large fragments too weakly. A star marks what is adsorbed. Each fragment is alone in its cell on a clean face, where a film that grows is crowded and rough. Energies are electronic, with no zero-point energy unless they say so. The slab is Al32Ni32, with its lowest 32 atoms held, in a cell of 0.94 nm² by 20 Å, with a dipole correction. Its k-mesh is 2×2 shifted for structures and 3×3 for energies, which are extrapolated from a Gaussian smearing of 0.2 eV. Each energy had a search for lower electronic states. rev-vdW-DF2's also tested for a magnet, and the other methods have spin only where it found one. Wavenumbers are with the slab held still, so by the reduced mass the stretch of a bond to one of its atoms is too low, by up to about half where that atom is much the lighter. Reactants and products are each at their lowest found, and apart, from runs that aren't among those timed here. Atoms count as bonded within 1.22 times the sum of their covalent radii plus 0.1 Å, and hollows of different stacking aren't told apart.", "search": "The learned potential PET-MAD began 18 scans and 40 guesses with the bonds half made, and refined the lowest, which it also tried at 24 other places. Another learned potential climbed from 32 copies of the lowest tops. DFT tried 2 of the lowest paths, and a lower one may exist. Moves between sites and conformers are taken to be faster than the step. One calculator jumped between all these structures, which is the likely cause of any warning on its trajectory's energy.", "known_errors": ["Against 15 barriers of small molecules on Ru, Rh, Ir and NiAl, derived from measurements (three are those of functionals that match molecular beams, one of them RPBE), the mean absolute error was 0.41 eV (46% of the mean size) in rev-vdW-DF2, 0.50 (55%) in r²SCAN+rVV10, 0.35 (39%) in optB88-vdW and 0.16 (18%) in RPBE. On average rev-vdW-DF2 put the 7 from the gas 0.56 eV (77%) too low, the 5 splittings on the surface 0.29 eV (31%) too low and the 3 recombinations 0.28 eV (22%) too high. In rev-vdW-DF2, 29 differences between them of over 0.2 eV (0.87 on average) were 58% off, and 86% had the right sign. So rev-vdW-DF2 missed our pass mark (0.2 eV and 25%, with differences under 50% off and 85% right in sign). RPBE met it. Trends between faces are barely tested. No measured case had a halogen, a precursor or a large ligand, or was on Mo or a silicide.", "No measured case had B, Si, P, a bare cluster or a C–C scission, and the error in an energy of formation grows with each atom.", "A random 162 steps were searched again on PET-MAD alone, about three times as hard and from another seed. In rev-vdW-DF2 its top was over 0.1 eV lower (about 14% of a typical barrier) in 24, and that much higher in 11. Only 10 of the lower ones were converged saddles that lead to the products, and those were at most 0.5 eV lower.", "As a test of the program alone, VASP made r²SCAN+rVV10 single points on the same structures for 1099 steps of smaller fragments without spin. Its barriers differed from our DFT code's by a mean 0.004 eV (0.6% of their mean size), and by at most 0.03."], "outcome": "The top is a saddle that was converged on DFT's forces, with a negative curvature along its mode. DFT relaxations from its two sides gave the structures before and after it. Those could stop at 0.05 eV/Å, so either may be a shelf and no true minimum.", "top_above_the_reactants_eV": {"rev-vdW-DF2": 1.79, "r²SCAN+rVV10": 1.82, "optB88-vdW": 1.76, "RPBE": 1.86, "range": "0.10 eV, 6% of their mean size (0.06 eV without RPBE)"}, "reaction_energy_eV": {"rev-vdW-DF2": 0.7, "r²SCAN+rVV10": 0.63, "optB88-vdW": 0.7, "RPBE": 0.83, "range": "0.20 eV, 28% of their mean size (0.07 eV without RPBE)", "signs": "agree"}, "rates": {"about": "By transition-state theory, at kT/h over the highest in free energy of the top and the two sides, with no tunnelling, diffusion or count of equivalent paths. Where two fragments meet, a constant is per site, and is to be multiplied by both coverages. The adsorbate's atoms vibrate harmonically on a rigid slab, with imaginary modes and those under 50 cm⁻¹ raised to that, which understates the entropy of what is loosely bound.", "°C": [200, 300, 400], "forward": {"rev-vdW-DF2_zero_point_change_to_the_top_eV": -0.05, "rev-vdW-DF2_prefactor_over_the_top_at_300_°C_per_s": "7.6e+12", "log10_rate_constant_per_s": {"rev-vdW-DF2": [-5.7, -2.5, -0.1], "r²SCAN+rVV10": [-6.0, -2.7, -0.3], "optB88-vdW": [-5.5, -2.2, 0.1], "RPBE": [-6.5, -3.0, -0.6], "range": [1.0, 0.8, 0.7], "range_without_RPBE": [0.5, 0.5, 0.4]}}, "backward": {"rev-vdW-DF2_zero_point_change_to_the_top_eV": -0.03, "rev-vdW-DF2_prefactor_over_the_top_at_300_°C_per_s": "8.0e+12", "log10_rate_constant_per_s": {"rev-vdW-DF2": [1.6, 3.6, 5.0], "r²SCAN+rVV10": [0.5, 2.7, 4.3], "optB88-vdW": [1.8, 3.8, 5.2], "RPBE": [2.2, 4.1, 5.4], "range": [1.7, 1.4, 1.1], "range_without_RPBE": [1.3, 1.1, 0.9]}}}, "in_rev-vdW-DF2": {"apart": {"BN*": "B to 2 Al and 2 Ni; N to 2 Al and 1 Ni", "B*": "B to 3 Al and 2 Ni", "N*": "N to 3 Al and 2 Ni"}, "along_the_path": {"before": {"eV_against_the_top_on_the_structures_mesh": -1.8, "parting_B1–N2_Å": 1.38, "bonded": "B to 2 Al and 2 Ni; N to 2 Al and 1 Ni"}, "top": {"eV_against_the_top_on_the_structures_mesh": 0.0, "parting_B1–N2_Å": 2.21, "bonded": "B to 3 Al and 2 Ni; N to 2 Al and 1 Ni"}, "after": {"eV_against_the_top_on_the_structures_mesh": -0.27, "parting_B1–N2_Å": 2.75, "bonded": "B to 3 Al and 2 Ni; N to 2 Al and 3 Ni"}}, "at_the_top": {"bonds_to_the_slab_Å": {"B1–Ni(s)": [1.86, 1.86], "B1–Al(s)": [2.15, 2.24, 2.57], "N2–Al(s)": [1.84, 1.84], "N2–Ni(s)": [2.02]}, "bader_charge_e": -2.46, "bader_charges_e": {"B1": -0.75, "N2": -1.71}, "work_function_eV": {"clean": 4.89, "with_it": 4.91}, "d_band_centre_of_the_bonded_atoms_when_clean_eV": -1.53, "largest_move_of_a_slab_atom_Å": 0.36, "wavenumbers_cm-1": "123i 298 334 465 683 699", "structure_Å": "B1 0.00 0.00 0.57; N2 -2.21 -0.09 0.73; Al(s) 0.02 0.05 -2.00; Al(s) 1.72 -1.18 0.06; Al(s) -1.58 1.53 0.13; Ni(s) -0.97 -1.45 -0.09; Ni(s) 0.96 1.46 -0.04; Al(s) -3.45 -1.32 0.14"}}, "run_times": ["a search for a fragment's poses with the learned potential PET-MAD (66 atoms): 112 s on 16 vCPUs (Intel Xeon).", "a search for a step's saddles with the learned potential PET-MAD (66 atoms): 653 s on 16 vCPUs (Intel Xeon).", "rev-vdW-DF2 search for a saddle and its ends in our DFT code, with the learned potential PET-MAD choosing the steps, 2 runs (66 atoms): 229 to 485 s each on 16 vCPUs (AMD EPYC, Intel Xeon).", "rev-vdW-DF2 relaxation of a slab in our DFT code (64 atoms): 23 s on 16 vCPUs (AMD EPYC).", "rev-vdW-DF2 single point on a slab in our DFT code, with a search for lower electronic states, 3 runs (64 to 66 atoms): 11 to 130 s each on 16 vCPUs (AMD EPYC).", "r²SCAN+rVV10 single point on a slab in our DFT code, with a search for lower electronic states, 2 runs (64 to 66 atoms): 55 to 74 s each on 16 vCPUs (AMD EPYC).", "optB88-vdW single point on a slab in our DFT code, with a search for lower electronic states, 2 runs (64 to 66 atoms): 19 to 24 s each on 16 vCPUs (AMD EPYC).", "RPBE single point on a slab in our DFT code, with a search for lower electronic states, 2 runs (64 to 66 atoms): 16 to 31 s each on 16 vCPUs (AMD EPYC).", "searches for saddles and their ends with a learned potential, and not DFT (66 atoms): 12 s on one shared H100.", "rev-vdW-DF2 force constants of an adsorbate by finite differences in our DFT code (66 atoms): 144 s on 16 vCPUs (AMD EPYC)."]}